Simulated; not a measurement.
{"formula": "BaTi2O5", "space_group": "C2/m", "property": "spin–orbit splittings at the band edges", "method": {"name": "r²SCAN with spin–orbit coupling", "program": "dft", "known_error": "In our tests on 11 semiconductors with no atom heavier than tellurium, r²SCAN's split-off energies were typically 5% under the measured ones (in Carrier and Wei, arXiv:cond-mat/0403409), while its gaps are usually too narrow, and its spin splittings have had only one test against measurement (Sakano et al., arXiv:1205.3005)."}, "notes": ["The bands, and so the gap, were made self-consistent with spin–orbit coupling, with no atom moved.", "The crystal has an inversion, which with time reversal keeps every level twofold, so no band's spins are split.", "Coordinates of k are in the reciprocal axes of the conventional cell.", "The remaining notes are on the crystal's structure and ground state.", "A measured crystal that otherwise matches it is reported with a distortion to a lower symmetry, which the calculated one lacks.", "A real form can lie above another if it is made at high pressure or temperature. DFT can also misrank two forms, as r²SCAN puts rutile above anatase, and hcp Co above bcc.", "The gap in r²SCAN is typically 20 to 30% too narrow, by our tests."], "caution": "The crystal's structure or ground state is in some doubt; see the notes after the results.", "values": {"r²SCAN_gap_without_the_coupling_eV": 2.29, "r²SCAN_gap_with_the_coupling_eV": 2.29, "valence_top_at": "near k = (0.48, 0.5, −0.5)", "conduction_bottom_at": "zone-boundary point k = (1, 0, −0.5)", "valence_spin_splitting_meV": 0, "valence_spin_splitting_coefficient_α_eV_Å": 0, "conduction_spin_splitting_meV": 0, "conduction_spin_splitting_coefficient_α_eV_Å": 0}, "measured": ["Measured on BaTi2O5 (C2): band gap 3.4 eV (single crystal, optical absorption edge)."], "structure": {"cell": {"a": 16.939, "b": 3.885, "c": 9.524, "beta": 103.04}, "sites": [["Ba", "2a", 0, 0, 0], ["Ba", "4i", 0.1312, 0, 0.4843], ["Ti", "4i", 0.2945, 0, 0.1268], ["Ti", "4i", 0.333, 0, 0.8031], ["Ti", "4i", 0.4617, 0, 0.2907], ["O", "2d", 0, 0.5, 0.5], ["O", "4i", 0.0344, 0, 0.7085], ["O", "4i", 0.1756, 0, 0.1619], ["O", "4i", 0.2353, 0, 0.8995], ["O", "4i", 0.2887, 0, 0.622], ["O", "4i", 0.3479, 0, 0.3133], ["O", "4i", 0.3923, 0, 0.0747], ["O", "4i", 0.4417, 0, 0.7882]], "relaxed_in": "r²SCAN", "starting_structure": "a calculated one from the Materials Project"}, "ground_state": {"method": "r²SCAN", "program": "dft", "energy_above_hull_meV_per_atom": 8, "magnetic_order": "none"}, "notes_on_the_results": {"notes": ["Without the coupling, neither edge is a threefold level that lies clear of the other bands, so no split-off energy is given.", "The remaining notes are on the crystal's structure and ground state.", "Another structure of this formula, one from the Materials Project in space group Pnma, lies 6 meV per atom below the crystal."]}, "run_times": {"this_property": ["r²SCAN+SOC single point with band energies (24 atoms, 36 k-points, with a search for the band edges): 17 min on 16 vCPUs (Intel Xeon)."]}}